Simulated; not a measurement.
{"material": "AlN with Mg on 25% of the cation sites and Zr on 25% of the cation sites, with the dopants filling adjacent basal planes in turn, stress-free", "series": ["AlN with 12 Mg on cation sites and 12 Zr on cation sites, in a cell of 48 formula units, stress-free: the dopants' arrangement changes", "AlN with n Mg on cation sites and n Zr on cation sites, in a cell of 48 formula units, with the dopants filling adjacent basal planes in turn, stress-free: the number n changes"], "method": "Plane-wave PAW DFT in our DFT code, with static nuclei, in a neutral periodic cell of 48 formula units, Al24Mg12Zr12N48. Structures were searched with the learned potential PET-MAD, which also proposed the steps, and relaxed on r²SCAN+rVV10's forces at the k-point (¼, ¼, ¼). Values in r²SCAN, PBEsol and LDA are each relaxed again in that functional, on its own lattice, and HSE06's are single points on the r²SCAN+rVV10 structures. Energies, gaps and charges are taken on four k-points that include Γ, after a search for lower electronic states, which also tries spin in the main method, and in the others if the gap is narrow. A gap is between the last filled and the first empty level there, a defect's included. The smooth cutoff is centred at 570 eV, or 510 eV in HSE06. The cell's size and c/a are free, and it keeps its hexagonal or cubic shape. Coordinations are Hoppe's effective ones, with their weighted bond lengths. The layered structure is the wurtzite's own cell, relaxed with each column's mean buckling held at zero, so it needn't be a minimum. Rock salt and zinc blende have a quasi-random arrangement of their own. Two cells' levels are lined up by the mean electrostatic potential at their N atoms. There is no vibrational, surface or interface energy.", "known_errors": ["The checks against measurements give mean differences, for r²SCAN+rVV10 unless another method is named. Our marks were set beforehand. A value's is in brackets, and changes between compositions or stresses have to be within 50% of their size, with 80% going the right way.", "The lattice constant a, against AlScN and GaScN films: 0.8% off on 13 values (mark 1%); the changes are 31% off; 9 of 9 go the right way. This met our marks.", "The ratio c/a, against AlScN, AlBN, GaScN and ZnMgO films: 0.9% off on 20 values (mark 1.5%); the changes are 33% off; 12 of 12 go the right way. This met our marks.", "The HSE06 gap, against AlScN, AlBN, AlYN and ZnMgO films: 12% off on 13 values (mark 10%); the changes are 39% off; 7 of 8 go the right way. This missed our marks.", "The dopant's share past which rock salt is lower than wurtzite, against where it first appears in films: 33% off on 4 values (mark 25%). This missed our marks. It's 49% against 35 to 40% in AlScN, 37% against 58% in ZnMgO, and 19% against 30% in AlCrN.", "Other dopants weren't checked, nor the effects of vacancies or strain.", "VASP's r²SCAN+rVV10 differs by 1% on 7 energies (of 339 meV per formula unit on average).", "In undoped crystals, on 33 energies (of 350 meV per formula unit on average), the differences from the RPA are 3% for r²SCAN+rVV10, 5% for r²SCAN, 9% for PBEsol, 6% for LDA and 4% for HSE06.", "A doped cell's stress-free phases are searched twice, the second time harder. So a lower form may remain.", "Another quasi-random arrangement of the dopants changed 36 energies between phases by 5% on average, and 27 meV per formula unit at most."], "energy_over_the_wurtzite_phase_meV_per_formula_unit": {"layered hexagonal (held flat)": {"r²SCAN+rVV10": 22.7, "r²SCAN": 31.8, "PBEsol": -2.8, "LDA": -11.0, "HSE06": 15.8, "methods_agree_on_the_sign": "no"}, "rock salt": {"r²SCAN+rVV10": -19.7, "r²SCAN": 25.7, "PBEsol": -75.2, "LDA": -98.7, "HSE06": -13.2, "methods_agree_on_the_sign": "no"}, "zinc blende": {"r²SCAN+rVV10": 34.1, "r²SCAN": 34.1, "PBEsol": 38.8, "LDA": 39.2, "HSE06": 40.3, "methods_agree_on_the_sign": "yes"}}, "lowest_of_these": {"r²SCAN+rVV10": "rock salt", "r²SCAN": "wurtzite", "PBEsol": "rock salt", "LDA": "rock salt", "HSE06": "rock salt"}, "changes": {"from": "AlN with Mg on 25% of the cation sites and Zr on 25% of the cation sites, stress-free", "the wurtzite phase's own energy, in meV per formula unit": {"r²SCAN+rVV10": 67.5, "r²SCAN": 65.4, "PBEsol": 57.7, "LDA": 62.5, "HSE06": 66.9, "methods_agree_on_the_sign": "yes"}, "the layered hexagonal (held flat) phase's energy over the wurtzite phase's, in meV per formula unit": {"r²SCAN+rVV10": -20.3, "r²SCAN": -20.1, "PBEsol": -17.3, "LDA": -19.2, "HSE06": -24.0, "methods_agree_on_the_sign": "yes"}, "the rock salt phase's energy over the wurtzite phase's, in meV per formula unit": {"r²SCAN+rVV10": -67.5, "r²SCAN": -65.4, "PBEsol": -57.7, "LDA": -62.4, "HSE06": -66.9, "methods_agree_on_the_sign": "yes"}, "the zinc blende phase's energy over the wurtzite phase's, in meV per formula unit": {"r²SCAN+rVV10": -67.5, "r²SCAN": -65.5, "PBEsol": -57.6, "LDA": -62.5, "HSE06": -66.9, "methods_agree_on_the_sign": "yes"}, "the wurtzite phase's gap, in eV": {"r²SCAN+rVV10": 0.0, "r²SCAN": 0.01, "PBEsol": 0.05, "LDA": 0.09, "HSE06": -0.01, "methods_agree_on_the_sign": "too close to tell"}, "the wurtzite phase's last filled and first empty levels, in eV": {"HSE06": [0.1, 0.08]}}, "phases": {"wurtzite": {"search": "PET-MAD relaxed 51 starts, of which 51 kept this phase, and r²SCAN+rVV10 refined 2.", "r²SCAN+rVV10": {"a_A": 3.273, "c_A": 5.251, "c_over_a": 1.604, "mean_u": 0.3813, "least_and_most_buckling_of_a_column_A": [0.6, 0.66], "volume_per_cation_site_A3": 24.36, "by_element": {"Mg": {"coordination": 3.9, "bond_A": 2.043, "bader_charge_e": 1.69}, "Zr": {"coordination": 3.9, "bond_A": 2.037, "bader_charge_e": 2.23}, "Al": {"coordination": 3.9, "bond_A": 1.935, "bader_charge_e": 2.48}, "N": {"coordination": 3.9, "bond_A": 1.986, "bader_charge_e": -2.22}}}, "r²SCAN": {"a_A": 3.278, "c_A": 5.262}, "PBEsol": {"a_A": 3.277, "c_A": 5.247}, "LDA": {"a_A": 3.25, "c_A": 5.204}, "gap_eV": {"r²SCAN+rVV10": 2.13, "r²SCAN": 2.16, "PBEsol": 1.82, "LDA": 1.78, "HSE06": 2.86}}, "layered hexagonal (held flat)": {"r²SCAN+rVV10": {"a_A": 3.547, "c_A": 4.267, "c_over_a": 1.203, "mean_u": 0.5, "least_and_most_buckling_of_a_column_A": [0.0, 0.0], "volume_per_cation_site_A3": 23.25, "by_element": {"Mg": {"coordination": 4.4, "bond_A": 2.091, "bader_charge_e": 1.71}, "Zr": {"coordination": 4.7, "bond_A": 2.09, "bader_charge_e": 2.3}, "Al": {"coordination": 4.6, "bond_A": 2.001, "bader_charge_e": 2.5}, "N": {"coordination": 4.5, "bond_A": 2.045, "bader_charge_e": -2.25}}}, "r²SCAN": {"a_A": 3.556, "c_A": 4.272}, "PBEsol": {"a_A": 3.55, "c_A": 4.261}, "LDA": {"a_A": 3.522, "c_A": 4.224}, "gap_eV": {"r²SCAN+rVV10": 2.14, "r²SCAN": 2.2, "PBEsol": 1.75, "LDA": 1.69, "HSE06": 2.87}, "last_filled_and_first_empty_levels'_shifts_from_the_wurtzite_phase_eV": {"HSE06": [-0.14, -0.12]}}, "rock salt": {"search": "PET-MAD relaxed 51 starts, of which 51 kept this phase, and r²SCAN+rVV10 refined 2.", "r²SCAN+rVV10": {"a_A": 4.292, "volume_per_cation_site_A3": 19.76, "by_element": {"Al": {"coordination": 5.6, "bond_A": 2.076, "bader_charge_e": 2.52}, "Zr": {"coordination": 5.8, "bond_A": 2.172, "bader_charge_e": 2.35}, "Mg": {"coordination": 5.8, "bond_A": 2.189, "bader_charge_e": 1.71}, "N": {"coordination": 5.7, "bond_A": 2.125, "bader_charge_e": -2.27}}}, "r²SCAN": {"a_A": 4.299}, "PBEsol": {"a_A": 4.291}, "LDA": {"a_A": 4.256}, "gap_eV": {"r²SCAN+rVV10": 1.71, "r²SCAN": 1.75, "PBEsol": 1.28, "LDA": 1.25, "HSE06": 2.38}, "last_filled_and_first_empty_levels'_shifts_from_the_wurtzite_phase_eV": {"HSE06": [-0.17, -0.64]}}, "zinc blende": {"search": "PET-MAD relaxed 51 starts, of which 51 kept this phase, and r²SCAN+rVV10 refined 2.", "r²SCAN+rVV10": {"a_A": 4.602, "volume_per_cation_site_A3": 24.36, "by_element": {"Al": {"coordination": 3.9, "bond_A": 1.911, "bader_charge_e": 2.48}, "Zr": {"coordination": 3.9, "bond_A": 2.062, "bader_charge_e": 2.25}, "Mg": {"coordination": 3.9, "bond_A": 2.081, "bader_charge_e": 1.69}, "N": {"coordination": 3.8, "bond_A": 1.977, "bader_charge_e": -2.22}}}, "r²SCAN": {"a_A": 4.609}, "PBEsol": {"a_A": 4.605}, "LDA": {"a_A": 4.568}, "gap_eV": {"r²SCAN+rVV10": 1.85, "r²SCAN": 1.88, "PBEsol": 1.52, "LDA": 1.5, "HSE06": 2.48}, "last_filled_and_first_empty_levels'_shifts_from_the_wurtzite_phase_eV": {"HSE06": [-0.29, -0.67]}}}, "r²SCAN+rVV10_structure_of_the_wurtzite_phase": {"cell_A": [[9.819, 0.0, 0.0], [0.0, 11.338, 0.0], [0.0, 0.0, 10.502]], "fractional_positions": {"Mg": "0.9933 0.9988 0.9984; 0.1669 0.2498 0.9856; 0.0037 0.1604 0.2599; 0.1590 0.9193 0.2587; 0.4992 0.2514 0.9901; 0.4976 0.4195 0.2623; 0.3338 0.4958 0.9944; 0.3350 0.6652 0.2587; 0.6734 0.9969 0.9862; 0.8325 0.7586 0.9947; 0.6663 0.6658 0.2619; 0.8401 0.9173 0.2528", "Zr": "0.1706 0.4195 0.2571; 0.0022 0.4997 0.9778; 0.1636 0.7550 0.9838; 0.0004 0.6775 0.2583; 0.3301 0.0065 0.9835; 0.3301 0.1659 0.2571; 0.5038 0.7498 0.9825; 0.5009 0.9078 0.2594; 0.8376 0.2381 0.9833; 0.6704 0.1625 0.2566; 0.8304 0.4189 0.2641; 0.6621 0.4974 0.9891", "Al": "0.9978 0.9988 0.5040; 0.1622 0.2489 0.5130; 0.0032 0.1618 0.7412; 0.1711 0.4149 0.7435; 0.0020 0.5023 0.5178; 0.1719 0.7526 0.5126; 0.9964 0.6708 0.7368; 0.1620 0.9201 0.7351; 0.3300 0.9980 0.5141; 0.5007 0.2537 0.5128; 0.3341 0.1702 0.7436; 0.4977 0.4156 0.7442; 0.3373 0.5025 0.5111; 0.4992 0.7460 0.5146; 0.3323 0.6645 0.7400; 0.5020 0.9192 0.7389; 0.6719 0.9966 0.5129; 0.8372 0.2456 0.5155; 0.6629 0.1637 0.7464; 0.8306 0.4139 0.7335; 0.6603 0.5030 0.5140; 0.8280 0.7543 0.5095; 0.6709 0.6677 0.7380; 0.8353 0.9178 0.7504", "N": "0.0013 0.0024 0.1909; 0.1687 0.2538 0.1884; 0.9996 0.1692 0.4616; 0.1664 0.4184 0.4619; 0.9992 0.9999 0.6855; 0.1684 0.2509 0.6912; 0.0039 0.1646 0.9170; 0.1667 0.4181 0.9215; 0.9963 0.5037 0.1825; 0.1693 0.7513 0.1803; 0.0007 0.6668 0.4636; 0.1690 0.9157 0.4624; 0.9996 0.4997 0.6972; 0.1663 0.7500 0.6946; 0.9969 0.6678 0.9173; 0.1649 0.9209 0.9144; 0.3366 0.9972 0.1868; 0.5013 0.2475 0.1963; 0.3330 0.1668 0.4596; 0.5003 0.4169 0.4626; 0.3338 0.0022 0.6942; 0.5002 0.2502 0.6918; 0.3346 0.1698 0.9213; 0.4998 0.4176 0.9221; 0.3312 0.4986 0.1923; 0.5016 0.7464 0.1798; 0.3340 0.6674 0.4628; 0.4994 0.9151 0.4632; 0.3334 0.4997 0.6917; 0.5001 0.7501 0.6970; 0.3323 0.6652 0.9211; 0.4986 0.9189 0.9199; 0.6610 0.9967 0.1910; 0.8361 0.2553 0.1879; 0.6674 0.1669 0.4588; 0.8333 0.4177 0.4667; 0.6655 0.0008 0.6910; 0.8316 0.2479 0.6947; 0.6649 0.1657 0.9245; 0.8314 0.4120 0.9160; 0.6685 0.4961 0.1894; 0.8340 0.7453 0.1930; 0.6640 0.6662 0.4636; 0.8312 0.9163 0.4578; 0.6661 0.4995 0.6947; 0.8329 0.7504 0.6891; 0.6715 0.6638 0.9184; 0.8346 0.9163 0.9222"}}, "run_times": ["one phase's search with PET-MAD, and its r²SCAN+rVV10 relaxations in our DFT code, 2 runs (96 atoms): 169 to 293 s each on 8 vCPUs (AMD EPYC, Intel Xeon).", "one phase's search with PET-MAD, and its r²SCAN+rVV10 relaxations in our DFT code, 4 runs (96 atoms): 156 to 380 s each on 4 vCPUs (AMD EPYC).", "one route's r²SCAN+rVV10 relaxations and elastic bands in our DFT code, with starts and steps from PET-MAD (96 atoms): 735 s on 8 vCPUs (AMD EPYC 9755).", "r²SCAN+rVV10 single points in our DFT code, with a search for lower electronic states and Bader charges (96 atoms): 830 s on 8 vCPUs (AMD EPYC 9755).", "the phases, bands and saddle relaxed again in r²SCAN, in our DFT code, with steps from PET-MAD (96 atoms): 575 s on 8 vCPUs (AMD EPYC 9755).", "r²SCAN single points in our DFT code, with a search for lower electronic states (96 atoms): 337 s on 8 vCPUs (AMD EPYC 9755).", "the phases, bands and saddle relaxed again in PBEsol, in our DFT code, with steps from PET-MAD (96 atoms): 486 s on 8 vCPUs (AMD EPYC 9755).", "PBEsol single points in our DFT code, with a search for lower electronic states (96 atoms): 75 s on 8 vCPUs (AMD EPYC 9755).", "the phases, bands and saddle relaxed again in LDA, in our DFT code, with steps from PET-MAD (96 atoms): 448 s on 8 vCPUs (AMD EPYC 9755).", "LDA single points in our DFT code, with a search for lower electronic states (96 atoms): 84 s on 8 vCPUs (AMD EPYC 9755).", "HSE06 single points in our DFT code, with a search for lower electronic states (96 atoms): 38 s on one H100."]}